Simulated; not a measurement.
{"formula": "MnTi2(PO4)3", "space_group": "R-3c", "property": "electronic permittivity and Born charges", "method": {"name": "HSE06 perturbation theory, with the ions held, on the structure from r²SCAN+U (U = 1.7 eV on Mn and 1.4 eV on Ti), in its magnetic order", "program": "dft", "known_error": "In our tests of HSE06 on 15 magnetic insulators, beside four in which it gave no value or didn't finish, the electronic permittivity was typically 6% from the measured one, and no crystal's mean error was much over 10%, except in two compounds of Eu, whose values were 20 and 51% too high."}, "notes": ["The indices and the reflectance, at normal incidence, hold well below the gap and above the vibrations, and the polarisability is by Clausius and Mossotti's relation. A single permittivity is a mean over directions, and the single index and the reflectance follow from the mean electronic permittivity. The principal indices are listed lowest first, and the birefringence is their spread.", "Tensors have x along a and y in the plane of a and b, and a Born tensor is that of the atom at its site's listed position, with a row for each direction of the field. An element's sites are numbered in the structure's order.", "The structure's stability wasn't tested in HSE06.", "The remaining notes are on the crystal's structure and ground state.", "In our tests on oxides, the gap in r²SCAN with a U missed measured ones by 0.5 eV on average, and was about as often too wide as too narrow.", "r²SCAN+U can choose the wrong magnetic order, or give one to a crystal that really has none."], "caution": "Some of these results are doubtful; see the notes after them.", "structure": {"cell": {"a": 8.623, "c": 20.936}, "sites": [["Mn", "6b", 0, 0, 0], ["Ti", "12c", 0, 0, 0.1445], ["P", "18e", 0.2934, 0, 0.25], ["O", "36f", -0.003, 0.1914, 0.1901], ["O", "36f", 0.0196, 0.1856, 0.9219]], "relaxed_in": "r²SCAN+U (U = 1.7 eV on Mn and 1.4 eV on Ti)", "starting_structure": "a calculated one from the Materials Project"}, "values": {"electronic_permittivity": 10.4, "refractive_index": 3.23, "principal_refractive_indices": [1.801, 1.801, 4.98], "birefringence": 3.179, "reflectance_below_the_gap": 0.278, "electronic_polarisability_Å3_per_formula_unit": 40.7, "electronic_permittivity_tensor": [[3.24, 0, 0], [0, 3.24, 0], [0, 0, 24.8]], "born_charges_e": [{"site": "Mn", "mean": 6.37, "tensor": [[2.28, 0.14, 0], [-0.14, 2.28, 0], [0, 0, 14.56]]}, {"site": "Ti", "mean": 1.75, "tensor": [[4.76, 0.15, 0], [-0.15, 4.76, 0], [0, 0, -4.26]]}, {"site": "P", "mean": -3.59, "tensor": [[4.87, 0, 0], [0, 4.2, 0.16], [0, -14.17, -19.84]]}, {"site": "O1", "mean": 2.94, "tensor": [[-1.53, 0.74, 0.68], [0.8, -2.38, -1.19], [-9.93, 12.54, 12.73]]}, {"site": "O2", "mean": -2.79, "tensor": [[-1.43, 0.73, 0.08], [0.9, -3.13, -0.24], [6.14, -10.53, -3.81]]}]}, "ground_state": {"method": "r²SCAN+U", "program": "dft", "energy_above_hull_meV_per_atom": 1, "magnetic_order": "ferrimagnetic", "kind_of_order_is_decided_in_this_method": false}, "notes_on_the_results": {"notes": ["Where the gap without exact exchange is narrow or closed, as it is here, HSE06's electronic permittivity can be far off.", "In HSE06, a Born charge on O is over +5 e in one direction, as in very few of our runs. So the electrons may be near an instability, and these values far off.", "The remaining notes are on the crystal's structure and ground state.", "The magnetic order is undecided, since the lowest states are too close to rank with confidence."]}, "run_times": {"this_property": ["HSE06 single point (36 atoms, 3×3×3 k-mesh, spin-polarised): 6.3 min on 16 vCPUs (Intel Xeon).", "HSE06 DFPT permittivity and Born charges with their ground state (36 atoms, 3×3×3 k-mesh, further k-points of its own for the field's response, spin-polarised): 27 min on 32 vCPUs (Intel Xeon).", "Together these used 16 vCPU-hours."]}}